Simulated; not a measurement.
{"formula": "CuAuGa4", "space_group": "P4/mmm", "property": "orbital make-up of the electronic states", "method": {"name": "r²SCAN, with Löwdin's projections of the states", "program": "our DFT code", "known_error": "In our tests on 61 crystals, our DFT code and VASP agreed within 0.05 eV on a centre and 1 point on a share nine times in ten, but another choice of orbitals often changes a share by 10 to 60% of itself, and typically moves a centre by 0.1 eV, or by 0.3 for an early metal's d and 0.7 for a metal's p."}, "notes": ["Our DFT code projects the states on free atoms' orbitals, made orthogonal by Löwdin's method, and our own script averages over energy, so counts and shares are approximate.", "A shell's centre is the mean energy of the middle 80% of its filled states, over all its element's atoms, and its marks are the means around their 10% and 90% points. Its count includes its share of the bonds, so a formally empty shell has one too.", "Energies are from the Fermi level, and states are counted down to −12 eV, or −17 for Ga 4s and Ga 4p. A shell may have gaps between its marks, so its centre is a mean and needn't be a level. Weight in a distant band can pull a mark far out, and the centre too.", "Densities of states are of both spins, and are converged to about 5%, except beside narrow peaks and in dips. Those at the Fermi level are averaged over about 0.1 eV, so beside a steep edge they take in its tail.", "The rest of the states lies in shells that aren't named, such as most elements' outer s, or in no orbital, as between the atoms. Most metals' empty p shells aren't projected on, so their neighbours' counts and shares take in part of that weight.", "These states are calculated without spin–orbit coupling, which would split Au 5d."], "values": {"filled_shells": {"Cu 3d": {"electrons_per_atom": 9.6, "centre_eV": -4.03, "lower_mark_eV": -4.9, "upper_mark_eV": -3.1}, "Au 5d": {"electrons_per_atom": 9.5, "centre_eV": -5.73, "lower_mark_eV": -7.1, "upper_mark_eV": -4.2}, "Ga 4s": {"electrons_per_atom": 1.2, "centre_eV": -6.45, "lower_mark_eV": -9.9, "upper_mark_eV": -1.5}, "Ga 4p": {"electrons_per_atom": 2.1, "centre_eV": -3.91, "lower_mark_eV": -8.6, "upper_mark_eV": -0.7}}, "states_at_the_fermi_level_per_eV_per_atom": 0.29, "mean_states_per_eV_per_atom_in_ranges_from_the_fermi_level": {"−1.5 to 0 eV": 0.33, "−0.3 to 0 eV": 0.31, "0 to 0.3 eV": 0.26, "0 to 1.5 eV": 0.28}, "shares_at_the_fermi_level_percent": {"Ga 4p": 64, "Ga 4s": 19, "Cu 3d": 5, "Au 5d": 5, "the rest": 7}, "states_at_the_fermi_level_per_eV_per_atom_of_its_element": {"Cu 3d": 0.083, "Au 5d": 0.081, "Ga 4s": 0.083, "Ga 4p": 0.27}}, "structure": {"cell": {"a": 4.139, "c": 6.059}, "sites": [["Cu", "1a", 0, 0, 0], ["Au", "1d", 0.5, 0.5, 0.5], ["Ga", "4i", 0, 0.5, 0.2288]], "relaxed_in": "r²SCAN", "starting_structure": "a calculated one from the Alexandria database"}, "ground_state": {"method": "r²SCAN", "program": "our DFT code", "energy_above_hull_meV_per_atom": 2, "magnetic_order": "none"}, "notes_on_the_results": {"notes": ["Within 1.5 eV of the Fermi level the density of states, per eV and atom and averaged over about 0.1 eV, is highest (0.36) at the lower end of that range. Within 1.5 eV of the Fermi level it is lowest (0.25) at +0.30 eV."]}, "run_times": {"this_property": ["Our DFT code, r²SCAN single point with density of states (6 atoms, 486 k-points, 2,816-point k-mesh for the density of states): 30 s on 4 vCPUs (AMD EPYC)."]}}